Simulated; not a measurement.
{"title": "First ligand exchange, on α-cristobalite SiO₂(101) with 4.9 NH₂ per nm²: Si₂Cl₆ binds at N–H and loses Cl as HCl", "sort": "first ligand exchange", "process": "Steps of this sort occur in a precursor's half-cycle of atomic layer deposition. These molecules and this surface are one of many combinations that were calculated for comparison, and need not be a working process.", "equation": "N–H* + Si₂Cl₆ → N–Si(SiCl₃)Cl₂* + HCl", "notation": "A star marks what is bound to the surface. SiCl₃ is trichlorosilyl.", "surface": "α-cristobalite SiO₂(101) with 4.9 NH₂ per nm²", "molecules": ["Si₂Cl₆, hexachlorodisilane (HCDS)", "HCl, hydrogen chloride"], "series": [{"series": "on several surfaces: Si₂Cl₆ binds at X–H and loses Cl as HCl", "what_changes": "the surface", "here": "α-cristobalite SiO₂(101) with 4.9 NH₂ per nm²"}, {"series": "on α-cristobalite SiO₂(101) with 4.9 NH₂ per nm²: a precursor of Si binds at N–H and loses Cl as HCl", "what_changes": "the rest of the precursor", "here": "Si₂Cl₆"}], "method": {"slab": "The slab was cut from the bulk crystal, with two sheets of tetrahedra. Its lowest layers are held at the bulk's places, and their cut bonds are capped with H. Its top was annealed with the learned potential PET-MAD-S 1.6, and r²SCAN+rVV10 then chose among several forms. The cell has r²SCAN+rVV10's own lattice constants. Its top sheet keeps the crystal's tilts. In r²SCAN+rVV10 another pattern of tilts is lower, by 9 meV for each NH₂. For this record DFT relaxed all but the 40 held atoms of the slab's 120 (Si₃₂N₈H₂₄O₅₆), in a periodic cell of 12.86 by 12.86 Å at 99° (1.63 nm²) that is 27.5 Å high.", "dft": "Plane-wave PAW DFT in our DFT code, with a cutoff of 540 eV (around which the plane waves fade out), the Γ point alone, Gaussian smearing of 0.01 eV and a dipole correction. Each gas is one molecule in a box, at the same cutoff. Structures were converged on r²SCAN+rVV10's own forces, to 0.03 eV/Å unless a doubt says otherwise, by our optimiser, in which a learned potential only chooses the next point. Each energy is then a single point with a search for lower electronic states, magnetic ones included. The values in HSE06-D3(BJ), rev-vdW-DF2, RPBE and ωB97M-V are such single points on r²SCAN+rVV10's structures, and not those methods' own minima or saddles. RPBE has no dispersion term, so can put a state that dispersion binds, as it does a large adsorbed molecule, far too high.", "search": "Paths were searched with the potential PET-MAD (PET-MAD-S 1.6, learned from r²SCAN without spin), with D3(BJ) added. From 12 choices of reacting atoms it relaxed 224 poses with the bonds half made, tried to climb from 33 of them to saddles, and drove the bonds from 20 other starts, and found 36 paths, repeats included. The choices were of these sorts: at an NH₂ bonded to one Si, with that group's own hydrogen; at an NH₂ bonded to one Si, with the proton brought to an NH₂ bonded to one Si. A second learned potential made 189 further searches for saddles and relaxed 200 poses of the adsorbed gas. 9 of the lowest paths were then tried in DFT. The record gives one that runs downhill from the gas if there is one, and otherwise the lowest, preferring those without side reactions. Each saddle has a negative curvature in DFT, and was followed down on both sides. A lower path, or another reaction altogether, may exist. Any barrier between the gas and the path's start wasn't searched for in DFT.", "clusters": "A value “on a cluster” is the slab's in ωB97M-V, plus the named method's less ωB97M-V's on H10Cl6N2Si4, which is cut from each structure around the reacting atoms, with H on its 6 cut bonds. A gas is its own cluster. Those runs are our DFT code's, all-electron and scalar-relativistic, with the functionals in x2c-TZVPPall with added diffuse functions, and with no counterpoise correction. CCSD(T) is on restricted Hartree–Fock orbitals, with a frozen core and frozen natural orbitals, in x2c-TZVPPall, and MP2 adds the step to x2c-QZVPPall with diffuse functions, without extrapolating. Whatever the cluster leaves out, such as most of a molecule's binding by dispersion, stays the hybrid's. As a test of the cut, the change from r²SCAN+rVV10 to ωB97M-V in the barrier differs by 0.00 eV between cluster and slab, or 1% of that value.", "zero_point_terms": "They are harmonic, from the vibrations of 16 atoms at and around the reacting bonds, with all the others held. Each is for r²SCAN+rVV10's own states, and needn't suit a method whose value is between others.", "warnings": "The optimiser's points go through the program's interface for dynamics, which can warn of a trajectory's energy whenever the search jumps to an unrelated structure. A real change of electronic state at a given structure shows against its single point, and is then listed as a doubt."}, "known_errors": ["This sort of step missed our check against measurements. Against 4 measured apparent activation energies, of silanes with silica's OH and of water with Al–CH₃, with zero-point terms added, r²SCAN+rVV10 was off by 0.27 eV on average (31% of their mean size), and too low in 2. On the same structures the error was 0.26 eV (30%) in HSE06-D3(BJ), 0.28 eV (33%) in rev-vdW-DF2, 0.48 eV (56%) in RPBE. Of 5 differences over 0.3 eV between those cases, r²SCAN+rVV10 had the right sign in 3, and was off by 0.45 eV (55%) on average. One reference was measured in supercritical CO₂, and one is our slope through two measured rates. No barrier of a metal precursor, or on a nitride, was checked. As a rough test of energies, one molecule's ligand exchanges in r²SCAN+rVV10 released this share of a whole cycle's measured heat, which includes the film's condensation: 72% for Al₂O₃.", "In 97 random steps of this kind, searched with one potential, a second search with twice the tries found a path more than 0.1 eV lower, or one with no barrier, in 16, where barriers averaged 0.9 eV. Three slower ones hadn't ended, and neither search can find a mechanism that wasn't among its routes.", "On our structures, mostly of non-metals, VASP's single points repeated 133 of r²SCAN+rVV10's barriers to 0.008 eV on average (1% of their mean size), and 159 reaction energies to 0.012 eV (1%). A finer k-mesh moved such values by under 0.01 eV on average (under 1%), and by 0.17 eV at most.", "Energies are electronic ones, extrapolated to no smearing, with no zero-point, thermal or entropy terms and no spin–orbit coupling. They hold for this slab and coverage, and the slab's size wasn't varied for this case."], "doubts": ["Some of these results are doubtful; see the notes after them."], "reacting_bonds": {"site_and_mechanism": "at an NH₂ bonded to one Si, with the proton brought to an NH₂ bonded to one Si", "bonds_to_form": ["Si121–N112"], "bonds_to_break": ["N112–H120", "Si121–Cl126"], "pairs_that_the_search_drew_together": ["H120–Cl126", "H120–N99"]}, "outcome": "Two saddles were found on the path. The path's largest rise is from intermediate 1 to the products apart.", "values": [{"quantity": "barrier", "definition": "The energy of saddle 2 less that of intermediate 1. It's the path's largest rise from a minimum to a later saddle. In CCSD(T) on a cluster, RPBE and ωB97M-V, another of the path's saddles or minima gives a larger value, which is the one given.", "eV": {"r²SCAN+rVV10": 0.3, "CCSD(T) on a cluster": 0.32, "HSE06-D3(BJ)": 0.28, "rev-vdW-DF2": 0.27, "RPBE": 0.24, "ωB97M-V": 0.33}, "agreement": "The slab's 4 methods with dispersion span 0.06 eV, or 20% of r²SCAN+rVV10's value.", "zero_point_term_to_add_eV": {"r²SCAN+rVV10": -0.01}}, {"quantity": "saddle's energy from the gas", "definition": "The energy of saddle 2 less that of the reactants apart. It's negative where the saddle lies below the gas's level. In CCSD(T) on a cluster, HSE06-D3(BJ), RPBE and ωB97M-V, another of the path's saddles or minima gives a larger value, which is the one given.", "eV": {"r²SCAN+rVV10": -0.67, "CCSD(T) on a cluster": -0.56, "HSE06-D3(BJ)": -0.82, "rev-vdW-DF2": -0.57, "RPBE": 0.99, "ωB97M-V": -0.64}, "agreement": "The slab's 4 methods with dispersion agree on the sign, and span 0.25 eV, or 37% of r²SCAN+rVV10's value. RPBE, without dispersion, has the opposite sign to r²SCAN+rVV10.", "zero_point_term_to_add_eV": {"r²SCAN+rVV10": 0.08}}, {"quantity": "reverse barrier", "definition": "The energy of saddle 1 less that of intermediate 1. It's the largest such rise on the way back from the path's end. In RPBE, another of the path's saddles or minima gives a larger value, which is the one given.", "eV": {"r²SCAN+rVV10": 0.26, "CCSD(T) on a cluster": 0.34, "HSE06-D3(BJ)": 0.29, "rev-vdW-DF2": 0.23, "RPBE": 0.53, "ωB97M-V": 0.36}, "agreement": "The slab's 4 methods with dispersion span 0.13 eV, or 50% of r²SCAN+rVV10's value.", "zero_point_term_to_add_eV": {"r²SCAN+rVV10": -0.12}}, {"quantity": "largest rise", "definition": "Each method's own largest rise from one state to a later one, between the reactants and the products, among the states that it calculated. In r²SCAN+rVV10 it's from intermediate 1 to the products apart.", "eV": {"r²SCAN+rVV10": 0.79, "CCSD(T) on a cluster": 0.6, "HSE06-D3(BJ)": 0.77, "rev-vdW-DF2": 0.72, "RPBE": 0.99, "ωB97M-V": 0.74}, "agreement": "The slab's 4 methods with dispersion span 0.07 eV, or 9% of r²SCAN+rVV10's value.", "zero_point_term_to_add_eV": {"r²SCAN+rVV10": -0.2}}, {"quantity": "adsorption energy", "definition": "The energy of the path's start less that of the reactants apart. It's negative where the gas binds. In that state N112–Si121 formed already, though none of the step's bonds has parted. Only places near the reacting sites were searched.", "eV": {"r²SCAN+rVV10": -0.92, "CCSD(T) on a cluster": -0.89, "HSE06-D3(BJ)": -1.06, "rev-vdW-DF2": -0.79, "RPBE": 0.75, "ωB97M-V": -0.97}, "agreement": "The slab's 4 methods with dispersion agree on the sign, and span 0.27 eV, or 29% of r²SCAN+rVV10's value. RPBE, without dispersion, has the opposite sign to r²SCAN+rVV10.", "zero_point_term_to_add_eV": {"r²SCAN+rVV10": 0.08}}, {"quantity": "reaction energy", "definition": "The energy of the products apart less that of the reactants apart. It's negative where the step releases energy. The surface after was relaxed from this path's end, and may not be in its lowest form.", "eV": {"r²SCAN+rVV10": -0.18, "CCSD(T) on a cluster": -0.3, "HSE06-D3(BJ)": -0.34, "rev-vdW-DF2": -0.13, "RPBE": 0.62, "ωB97M-V": -0.26}, "agreement": "The slab's 4 methods with dispersion agree on the sign, and span 0.21 eV, or 117% of r²SCAN+rVV10's value. RPBE, without dispersion, has the opposite sign to r²SCAN+rVV10.", "zero_point_term_to_add_eV": {"r²SCAN+rVV10": -0.11}}, {"quantity": "reaction energy to the lowest product found", "definition": "The same equation's energy, to the lowest product of a separate search over sites and conformers, which a learned potential proposed and DFT relaxed. No path to that product was calculated. This case's series take this value. Its route or site, before it relaxed: at an NH₂ bonded to one Si, with the proton brought to an NH₂ bonded to one Si. In it N99 is bonded to H107, H103 and Si75; N112 is bonded to H116, Si121 and Si84; Si121 is bonded to N112, Cl128, Cl126 and Si123.", "eV": {"r²SCAN+rVV10": -0.34, "HSE06-D3(BJ)": -0.49, "rev-vdW-DF2": -0.28, "RPBE": 0.63, "ωB97M-V": -0.43}, "agreement": "The slab's 4 methods with dispersion agree on the sign, and span 0.21 eV, or 62% of r²SCAN+rVV10's value. RPBE, without dispersion, has the opposite sign to r²SCAN+rVV10."}, {"quantity": "reaction energy before anything leaves", "definition": "The energy of the path's end less that of the reactants apart. At the path's end the acid is a salt, with its proton on N99, 1.8 Å from the halide.", "eV": {"r²SCAN+rVV10": -0.87, "CCSD(T) on a cluster": -0.79, "HSE06-D3(BJ)": -1.04, "rev-vdW-DF2": -0.75, "RPBE": 0.47, "ωB97M-V": -0.81}, "agreement": "The slab's 4 methods with dispersion agree on the sign, and span 0.29 eV, or 33% of r²SCAN+rVV10's value. RPBE, without dispersion, has the opposite sign to r²SCAN+rVV10.", "zero_point_term_to_add_eV": {"r²SCAN+rVV10": 0.02}}, {"quantity": "desorption energy of what leaves", "definition": "The energy of the products apart less that of the path's end. It includes the surface's relaxation afterwards, and no barrier to it was searched for. At the path's end the acid is a salt, with its proton on N99, 1.8 Å from the halide.", "eV": {"CCSD(T) on a cluster": 0.49, "HSE06-D3(BJ)": 0.7, "rev-vdW-DF2": 0.62, "RPBE": 0.15, "ωB97M-V": 0.55}, "zero_point_term_to_add_eV": {"r²SCAN+rVV10": -0.14}}], "rate_constants": {"about": "log₁₀ of rates in s⁻¹ over one saddle at one site, by harmonic transition-state theory. Each takes its method's energies, and r²SCAN+rVV10's quantum vibrations of the atoms that the zero-point terms cover, with those under 50 cm⁻¹ raised to that. The spread is that of the methods with dispersion. It isn't the whole error, since tunnelling, other paths, anharmonic motion and the other atoms' entropy are left out. None is given where a barrier is too low for the theory, or from a molecule that the method binds by under 3kT. They haven't been checked against measurements, and aren't rates of growth or etching.", "tables": [{"of": "From the gas over saddle 2. It's for a free site and an ideal gas at 1 Torr, and holds while adsorbed molecules mostly desorb again. None is given where they would mostly fill the site. In CCSD(T) on a cluster, RPBE and ωB97M-V another saddle or minimum gives a larger rise, so there the step is probably slower. The products lie above this saddle, so the whole step can be far slower.", "rates": [{"celsius": 200, "log10_per_second": {"r²SCAN+rVV10": null, "CCSD(T) on a cluster": 4.1, "HSE06-D3(BJ)": null, "rev-vdW-DF2": 3.7, "RPBE": -9.8, "ωB97M-V": null}}, {"celsius": 300, "log10_per_second": {"r²SCAN+rVV10": 3.7, "CCSD(T) on a cluster": 3.2, "HSE06-D3(BJ)": null, "rev-vdW-DF2": 2.8, "RPBE": -8.3, "ωB97M-V": 4.0}}, {"celsius": 400, "log10_per_second": {"r²SCAN+rVV10": 3.0, "CCSD(T) on a cluster": 2.5, "HSE06-D3(BJ)": 4.2, "rev-vdW-DF2": 2.3, "RPBE": -7.2, "ωB97M-V": 3.2}, "spread_in_decades": 1.9}]}, {"of": "From intermediate 1 over saddle 2. In CCSD(T) on a cluster, RPBE and ωB97M-V another saddle or minimum gives a larger rise, so there the step is probably slower. The products lie above this saddle, so the whole step can be far slower.", "rates": [{"celsius": 100, "log10_per_second": {"r²SCAN+rVV10": 8.7, "CCSD(T) on a cluster": 8.7, "HSE06-D3(BJ)": 8.9, "rev-vdW-DF2": 9.0, "RPBE": null, "ωB97M-V": 8.7}, "spread_in_decades": 0.3}, {"celsius": 200, "log10_per_second": {"r²SCAN+rVV10": 9.5, "CCSD(T) on a cluster": 9.6, "HSE06-D3(BJ)": 9.8, "rev-vdW-DF2": 9.8, "RPBE": null, "ωB97M-V": 9.6}, "spread_in_decades": 0.3}, {"celsius": 300, "log10_per_second": {"r²SCAN+rVV10": 10.1, "CCSD(T) on a cluster": 10.2, "HSE06-D3(BJ)": 10.3, "rev-vdW-DF2": 10.3, "RPBE": null, "ωB97M-V": 10.2}, "spread_in_decades": 0.2}, {"celsius": 400, "log10_per_second": {"r²SCAN+rVV10": 10.5, "CCSD(T) on a cluster": 10.6, "HSE06-D3(BJ)": 10.7, "rev-vdW-DF2": 10.7, "RPBE": null, "ωB97M-V": 10.6}, "spread_in_decades": 0.2}]}, {"of": "Backwards from intermediate 1 over saddle 1. The molecule can desorb instead, so this doesn't rank gases by how readily they react. In RPBE another saddle or minimum gives a larger rise, so there the step is probably slower.", "rates": [{"celsius": 100, "log10_per_second": {"r²SCAN+rVV10": 10.7, "CCSD(T) on a cluster": 9.6, "HSE06-D3(BJ)": 10.3, "rev-vdW-DF2": 11.0, "RPBE": null, "ωB97M-V": 9.3}, "spread_in_decades": 1.7}, {"celsius": 200, "log10_per_second": {"r²SCAN+rVV10": 11.1, "CCSD(T) on a cluster": 10.3, "HSE06-D3(BJ)": 10.8, "rev-vdW-DF2": 11.4, "RPBE": null, "ωB97M-V": 10.1}, "spread_in_decades": 1.3}, {"celsius": 300, "log10_per_second": {"r²SCAN+rVV10": 11.4, "CCSD(T) on a cluster": 10.7, "HSE06-D3(BJ)": 11.2, "rev-vdW-DF2": 11.6, "RPBE": null, "ωB97M-V": 10.5}, "spread_in_decades": 1.1}, {"celsius": 400, "log10_per_second": {"r²SCAN+rVV10": 11.6, "CCSD(T) on a cluster": 11.0, "HSE06-D3(BJ)": 11.4, "rev-vdW-DF2": 11.8, "RPBE": null, "ωB97M-V": 10.9}, "spread_in_decades": 0.9}]}]}, "notes": ["The first path began above the adsorbed complex, and had its top at -0.54 eV from the reactants apart in r²SCAN+rVV10. So the potential also drove the step's bonds from that complex, and DFT tried the lowest of those paths. This record gives the second path. The first's last energy is -0.24 eV."], "states": {"about": "All of these are r²SCAN+rVV10's, unless a key names another method. An atom's number is its place in the cell, and a bonded neighbour is any atom within about 1.3 times the sum of the covalent radii, which at a saddle can be a mere contact. Energies count from the surface before the step, with any arriving gas far away. An imaginary wavenumber is from DFT's curvature along a direction that the optimiser's model gave, so its size is a lower limit. Stiff vibrations are the harmonic ones above 1300 cm⁻¹, of the atoms around the reacting bonds alone. Bader's charges are left out where their basins were doubtful, and on a slab with covalent bonds between like atoms, where their signs can mislead. Löwdin's are on another scale, and are too positive by the electrons that their orbitals miss, as their mean shows. A slab's gap and edges are those of the whole thin slab at its k-points, surface states and underside included, so they aren't the material's own. Where a molecule has no bound empty level, its LUMO is a state of its box. The dipole is the whole cell's, and is positive where its positive end is on top.", "in_order": [{"state": "the surface before the step", "is": "a minimum", "lengths_Å": {"N112–H120": 1.01, "H120–N99": 4.14}, "stiff_vibrations_per_cm": [1568, 1602, 3451, 3489, 3601, 3638], "bonded_neighbours_Å": {"N99": "H107 1.01, H103 1.02, Si75 1.71", "N112": "H120 1.01, H116 1.01, Si84 1.71", "H120": "N112 1.01"}, "bader_charges_e": {"N99": -1.59, "N112": -1.59, "H120": 0.39}, "loewdin_charges_e": {"N99": -0.91, "N112": -0.92, "H120": 0.34, "mean of all atoms": 0.06}, "gap_eV": {"r²SCAN+rVV10": 5.43, "HSE06-D3(BJ)": 6.09}, "band_edges_from_the_vacuum_eV": {"r²SCAN+rVV10": {"highest_filled": -5.94, "lowest_empty": -0.5}, "HSE06-D3(BJ)": {"highest_filled": -6.7, "lowest_empty": -0.61}}, "dipole_e_Å": 1.29}, {"state": "the arriving gas", "is": "a molecule of Si₂Cl₆", "lengths_Å": {"Si121–Cl126": 2.03}, "bonded_neighbours_Å": {"Si121": "Cl128 2.03, Cl126 2.03, Cl127 2.03, Si123 2.33", "Cl126": "Si121 2.03"}, "bader_charges_e": {"Si121": 2.27, "Cl126": -0.76}, "loewdin_charges_e": {"Si121": 0.91, "Cl126": -0.2, "mean of all atoms": 0.08}, "homo_lumo_gap_eV": {"r²SCAN+rVV10": 6.07, "HSE06-D3(BJ)": 6.81}}, {"state": "the path's start", "is": "a minimum", "energy_eV": -0.92, "lengths_Å": {"Si121–N112": 1.85, "N112–H120": 1.06, "Si121–Cl126": 2.29, "H120–Cl126": 3.56, "H120–N99": 1.98}, "stiff_vibrations_per_cm": [1597, 1607, 2839, 3193, 3387, 3560], "bonded_neighbours_Å": {"N99": "H107 1.01, H103 1.02, Si75 1.72", "N112": "H116 1.04, H120 1.06, Si84 1.81, Si121 1.85", "H120": "N112 1.06", "Si121": "N112 1.85, Cl128 2.06, Cl127 2.20, Cl126 2.29, Si123 2.36", "Cl126": "Si121 2.29"}, "bader_charges_e": {"N99": -1.58, "N112": -1.77, "H120": 0.48, "Si121": 2.39, "Cl126": -0.76, "sum over the atoms from the gas": -0.06}, "loewdin_charges_e": {"N99": -0.89, "N112": -0.77, "H120": 0.34, "Si121": 0.95, "Cl126": -0.41, "mean of all atoms": 0.06}, "gap_eV": {"r²SCAN+rVV10": 4.9, "HSE06-D3(BJ)": 5.77}, "dipole_e_Å": 0.08}, {"state": "saddle 1", "is": "a saddle", "energy_eV": -0.71, "lengths_Å": {"Si121–N112": 1.8, "N112–H120": 1.33, "Si121–Cl126": 2.29, "H120–Cl126": 3.8, "H120–N99": 1.34}, "angles_deg": {"H120–N112–Si121": 111, "Cl126–Si121–N112": 91}, "imaginary_wavenumber_per_cm": 1064, "stiff_vibrations_per_cm": [1537, 1608, 1615, 3233, 3263, 3498], "bonded_neighbours_Å": {"N99": "H107 1.02, H103 1.03, H120 1.34, Si75 1.79", "N112": "H116 1.03, H120 1.33, Si84 1.77, Si121 1.80", "H120": "N112 1.33, N99 1.34", "Si121": "N112 1.80, Cl128 2.08, Cl127 2.22, Cl126 2.29, Si123 2.36", "Cl126": "Si121 2.29"}, "bader_charges_e": {"N99": -1.5, "N112": -1.89, "H120": 0.51, "Si121": 2.45, "Cl126": -0.76}, "loewdin_charges_e": {"N99": -0.77, "N112": -0.84, "H120": 0.31, "Si121": 0.96, "Cl126": -0.42, "mean of all atoms": 0.06}, "gap_eV": {"r²SCAN+rVV10": 4.95, "HSE06-D3(BJ)": 5.72}, "dipole_e_Å": -0.1}, {"state": "intermediate 1", "is": "a minimum", "energy_eV": -0.97, "lengths_Å": {"Si121–N112": 1.74, "N112–H120": 2.06, "Si121–Cl126": 2.31, "H120–Cl126": 4.33, "H120–N99": 1.05}, "stiff_vibrations_per_cm": [1484, 1637, 1651, 2897, 2978, 3357, 3482], "bonded_neighbours_Å": {"N99": "H107 1.02, H120 1.05, H103 1.05, Si75 1.84", "N112": "H116 1.02, Si84 1.71, Si121 1.74", "H120": "N99 1.05", "Si121": "N112 1.74, Cl128 2.09, Cl127 2.25, Cl126 2.31, Si123 2.36", "Cl126": "Si121 2.31"}, "bader_charges_e": {"N99": -1.42, "N112": -2.01, "H120": 0.49, "Si121": 2.54, "Cl126": -0.76}, "loewdin_charges_e": {"N99": -0.67, "N112": -0.95, "H120": 0.35, "Si121": 0.98, "Cl126": -0.43, "mean of all atoms": 0.06}, "gap_eV": {"r²SCAN+rVV10": 4.97, "HSE06-D3(BJ)": 5.61}, "dipole_e_Å": -0.3}, {"state": "saddle 2", "is": "a saddle", "energy_eV": -0.67, "lengths_Å": {"Si121–N112": 1.72, "N112–H120": 2.49, "Si121–Cl126": 2.35, "H120–Cl126": 2.47, "H120–N99": 1.04}, "angles_deg": {"H120–N112–Si121": 82, "Cl126–Si121–N112": 87}, "imaginary_wavenumber_per_cm": 41, "stiff_vibrations_per_cm": [1451, 1594, 1642, 3058, 3198, 3388, 3478], "bonded_neighbours_Å": {"N99": "H107 1.02, H120 1.04, H103 1.04, Si75 1.84", "N112": "H116 1.02, Si84 1.70, Si121 1.72", "H120": "N99 1.04", "Si121": "N112 1.72, Cl128 2.12, Cl127 2.22, Cl126 2.35, Si123 2.34", "Cl126": "Si121 2.35"}, "loewdin_charges_e": {"N99": -0.66, "N112": -0.96, "H120": 0.36, "Si121": 0.97, "Cl126": -0.46, "mean of all atoms": 0.06}, "gap_eV": {"r²SCAN+rVV10": 5.09, "HSE06-D3(BJ)": 5.76}, "dipole_e_Å": -0.29}, {"state": "the path's end", "is": "a minimum", "energy_eV": -0.87, "lengths_Å": {"Si121–N112": 1.69, "N112–H120": 3.2, "Si121–Cl126": 3.96, "H120–Cl126": 1.81, "H120–N99": 1.12}, "stiff_vibrations_per_cm": [1440, 1546, 1613, 2017, 3160, 3271, 3489], "bonded_neighbours_Å": {"N99": "H107 1.02, H103 1.03, H120 1.12, Si75 1.81", "N112": "H116 1.03, Si121 1.69, Si84 1.71", "H120": "N99 1.12", "Si121": "N112 1.69, Cl128 2.04, Cl127 2.06, Si123 2.33", "Cl126": "none"}, "loewdin_charges_e": {"N99": -0.7, "N112": -0.97, "H120": 0.3, "Si121": 1.05, "Cl126": -0.59, "mean of all atoms": 0.06}, "gap_eV": {"r²SCAN+rVV10": 4.54, "HSE06-D3(BJ)": 5.5}, "dipole_e_Å": 0.13}, {"state": "the surface after the step", "is": "a minimum", "lengths_Å": {"Si121–N112": 1.69}, "stiff_vibrations_per_cm": [1601, 3241, 3440, 3586], "bonded_neighbours_Å": {"N99": "H107 1.01, H103 1.02, Si75 1.71", "N112": "H116 1.03, Si121 1.69, Si84 1.73", "Si121": "N112 1.69, Cl128 2.05, Cl127 2.06, Si123 2.33"}, "loewdin_charges_e": {"N99": -0.9, "N112": -0.97, "Si121": 1.04, "mean of all atoms": 0.06}, "gap_eV": {"r²SCAN+rVV10": 4.72, "HSE06-D3(BJ)": 5.73}, "band_edges_from_the_vacuum_eV": {"r²SCAN+rVV10": {"highest_filled": -6.32, "lowest_empty": -1.6}, "HSE06-D3(BJ)": {"highest_filled": -7.08, "lowest_empty": -1.35}}, "dipole_e_Å": 0.66}, {"state": "the leaving gas", "is": "a molecule of HCl", "lengths_Å": {"H120–Cl126": 1.28}, "stiff_vibrations_per_cm": [2968], "bonded_neighbours_Å": {"H120": "Cl126 1.28", "Cl126": "H120 1.28"}, "bader_charges_e": {"H120": 0.29, "Cl126": -0.29}, "loewdin_charges_e": {"H120": 0.28, "Cl126": -0.19, "mean of all atoms": 0.05}, "homo_lumo_gap_eV": {"r²SCAN+rVV10": 7.77, "HSE06-D3(BJ)": 8.29}}]}, "structures": {"about": "Positions in Å of the reacting groups and the atoms that hold them, with the vacuum along +z. The slab is periodic in its plane, so two bonded atoms may be printed a cell apart. The minima and saddles are r²SCAN+rVV10's.", "the path's start": "Si75 8.74 4.27 12.39; Si84 12.55 5.90 12.68; N99 9.11 4.95 13.93; H103 8.83 5.93 14.07; H107 8.83 4.42 14.74; N112 12.12 5.09 14.25; H116 12.37 4.08 14.19; H120 11.06 5.09 14.23; Si121 12.65 5.77 15.89; Cl122 15.21 8.52 16.01; Si123 14.82 6.53 16.38; Cl124 16.26 5.52 15.31; Cl125 15.16 6.25 18.37; Cl126 13.55 3.73 16.38; Cl127 11.92 7.76 15.29; Cl128 11.17 5.52 17.31", "saddle 1": "Si75 8.79 4.29 12.36; Si84 12.49 5.90 12.71; N99 9.33 4.99 13.91; H103 9.02 5.97 14.04; H107 9.01 4.48 14.73; N112 11.98 5.09 14.20; H116 12.23 4.09 14.15; H120 10.66 5.05 14.07; Si121 12.44 5.73 15.82; Cl122 15.05 8.48 16.04; Si123 14.61 6.49 16.39; Cl124 16.08 5.49 15.33; Cl125 14.93 6.21 18.38; Cl126 13.34 3.70 16.40; Cl127 11.78 7.78 15.27; Cl128 10.91 5.49 17.20", "saddle 2": "Si75 8.70 4.25 12.30; Si84 12.54 5.87 12.78; N99 8.82 4.93 14.01; H103 8.79 5.97 14.04; H107 8.05 4.61 14.61; N112 12.11 5.09 14.23; H116 12.11 4.07 14.13; H120 9.68 4.63 14.49; Si121 11.96 5.56 15.88; Cl122 14.18 6.19 18.75; Si123 13.90 5.04 17.09; Cl124 15.49 5.37 15.79; Cl125 14.13 3.07 17.65; Cl126 10.94 3.48 16.27; Cl127 12.76 7.61 15.56; Cl128 10.22 6.40 16.73", "the path's end": "Si75 8.69 4.21 12.25; Si84 12.59 5.87 12.84; N99 8.68 4.90 13.92; H103 8.92 5.90 13.99; H107 7.76 4.81 14.35; N112 12.36 5.41 14.47; H116 11.80 4.56 14.68; H120 9.35 4.30 14.59; Si121 12.76 6.28 15.86; Cl122 15.45 6.52 18.35; Si123 14.76 5.48 16.74; Cl124 16.21 5.47 15.29; Cl125 14.46 3.52 17.29; Cl126 10.33 3.17 15.60; Cl127 12.96 8.29 15.46; Cl128 11.37 6.11 17.34"}, "notes_on_the_results": {"doubts": ["At saddle 2 none of the step's own bonds is clearly forming or breaking: each is either well beyond a bond's length or little changed by the unstable mode, in which H120 moves most. So it's either a very loose saddle or that of another motion on the way, such as a group's turning. Values that rest on it are this path's, and a better path may lie lower."]}, "run_times": ["search for the step's paths with the learned potential PET-MAD and D3(BJ) (128 atoms): 9,078 s on 16 vCPUs (AMD EPYC).", "first guesses at the step's saddles with the learned potential PET-MAD and D3(BJ) (128 atoms): 630 s on 16 vCPUs (AMD EPYC).", "searches for saddles and their ends with a learned potential, and not DFT, 3 runs (128 atoms): 22 to 284 s each on one shared H100.", "turning groups about their bonds, with no energies: 2 s on 4 vCPUs (AMD EPYC).", "relaxations with a learned potential, and not DFT, 2 runs (126 to 128 atoms): 18 to 37 s each on one shared H100.", "checks of the proposed structures with the learned potential PET-MAD and D3(BJ), 2 runs (128 atoms): 59 to 823 s each on 8 vCPUs (AMD EPYC, Intel Xeon).", "r²SCAN+rVV10 relaxation in our DFT code, with the learned potential PET-MAD choosing the steps, 11 runs (120 to 128 atoms): 50 to 166 s each on 16 vCPUs (AMD EPYC, AMD EPYC 9755, Intel Xeon).", "r²SCAN+rVV10 single point in our DFT code, with a search for lower electronic states, 21 runs (120 to 128 atoms): 43 to 395 s each on 16 vCPUs (AMD EPYC, AMD EPYC 9755, Intel Xeon, Intel Xeon Platinum 8488C).", "r²SCAN+rVV10 relaxation of a molecule in our DFT code, with the learned potential PET-MAD choosing the steps, 3 runs (2 to 8 atoms): 18 to 20 s each on 8 vCPUs (AMD EPYC, AMD EPYC 9755).", "r²SCAN+rVV10 single point of a molecule in our DFT code, with a search for lower electronic states, 3 runs (2 to 8 atoms): 21 to 40 s each on 8 vCPUs (AMD EPYC, AMD EPYC 9755).", "r²SCAN+rVV10 search for saddles and their ends in our DFT code, with the learned potential PET-MAD choosing the steps, 4 runs (128 atoms): 1,493 to 4,139 s each on 16 vCPUs (AMD EPYC 9755, Intel Xeon).", "search for the lowest product with the learned potential PET-MAD and D3(BJ) (128 atoms): 614 s on 16 vCPUs (AMD EPYC).", "rev-vdW-DF2 single point in our DFT code, with a search for lower electronic states, 2 runs (120 to 126 atoms): 54 to 57 s each on 16 vCPUs (AMD EPYC, Intel Xeon).", "RPBE single point in our DFT code, with a search for lower electronic states, 2 runs (120 to 126 atoms): 48 to 54 s each on 16 vCPUs (AMD EPYC).", "HSE06-D3(BJ) single point in our DFT code, with a search for lower electronic states (126 atoms): 26 s on one H100.", "ωB97M-V single point in our DFT code, with a search for lower electronic states, 2 runs (120 to 126 atoms): 26 to 29 s each on one H100.", "rev-vdW-DF2 single point of a molecule in our DFT code, with a search for lower electronic states, 3 runs (2 to 8 atoms): 17 to 36 s each on 8 vCPUs (AMD EPYC, AMD EPYC 9755, Intel Xeon).", "RPBE single point of a molecule in our DFT code, with a search for lower electronic states, 3 runs (2 to 8 atoms): 10 to 17 s each on 8 vCPUs (AMD EPYC, AMD EPYC 9755, Intel Xeon).", "HSE06-D3(BJ) single point of a molecule in our DFT code, with a search for lower electronic states (8 atoms): 10 s on one H200.", "ωB97M-V single point of a molecule in our DFT code, with a search for lower electronic states (8 atoms): 16 s on one H200.", "HSE06-D3(BJ) single point of a molecule in our DFT code, with a search for lower electronic states, 2 runs (2 atoms): 17 to 25 s each on 8 vCPUs (AMD EPYC, AMD EPYC 9755).", "ωB97M-V single point of a molecule in our DFT code, with a search for lower electronic states, 2 runs (2 atoms): 45 to 86 s each on 8 vCPUs (AMD EPYC, AMD EPYC 9755).", "HSE06-D3(BJ) single point in our DFT code, with a search for lower electronic states (120 atoms): 15 s on one H200.", "rev-vdW-DF2 single points on 5 structures in our DFT code, with a search for lower electronic states (128 atoms): 253 s on 16 vCPUs (AMD EPYC).", "RPBE single points on 5 structures in our DFT code, with a search for lower electronic states (128 atoms): 149 s on 16 vCPUs (AMD EPYC).", "HSE06-D3(BJ) single points on 5 structures in our DFT code, with a search for lower electronic states (128 atoms): 68 s on one H100.", "ωB97M-V single points on 5 structures in our DFT code, with a search for lower electronic states (128 atoms): 154 s on one H100.", "r²SCAN+rVV10 force constants by finite differences in our DFT code, 12 runs (120 to 128 atoms): 431 to 1,993 s each on 16 vCPUs (AMD EPYC, AMD EPYC 9755, Intel Xeon).", "r²SCAN+rVV10 force constants by finite differences in our DFT code, 3 runs (2 to 8 atoms): 37 to 246 s each on 8 vCPUs (AMD EPYC, AMD EPYC 9755, Intel Xeon).", "search for paths from the adsorbed complex with the learned potential PET-MAD and D3(BJ) (128 atoms): 2,428 s on 8 vCPUs (AMD EPYC).", "r²SCAN+rVV10 search for a saddle in our DFT code, with the learned potential PET-MAD choosing the steps, 2 runs (128 atoms): 238 to 244 s each on 16 vCPUs (AMD EPYC 9755).", "rev-vdW-DF2 single points on 6 structures in our DFT code, with a search for lower electronic states (128 atoms): 552 s on 16 vCPUs (AMD EPYC 9755).", "RPBE single points on 6 structures in our DFT code, with a search for lower electronic states (128 atoms): 313 s on 16 vCPUs (AMD EPYC 9755).", "HSE06-D3(BJ) single points on 6 structures in our DFT code, with a search for lower electronic states (128 atoms): 84 s on one H100.", "ωB97M-V single points on 6 structures in our DFT code, with a search for lower electronic states (128 atoms): 162 s on one H100.", "single points of a molecule or a capped cluster in HSE06-D3(BJ), ωB97M-V, r²SCAN+rVV10, in a triple-zeta basis, in our DFT code, 9 runs (2 to 22 atoms): 7 to 64 s each on 8 vCPUs (AMD EPYC, AMD EPYC 9755).", "CCSD(T) of a molecule or a capped cluster in a triple-zeta basis, with MP2 in a quadruple-zeta one, in our DFT code, 2 runs (2 to 14 atoms): 6 to 53 s each on 8 vCPUs (AMD EPYC, AMD EPYC 9755).", "CCSD(T) of a molecule or a capped cluster in a triple-zeta basis, with MP2 in a quadruple-zeta one, in our DFT code (8 atoms): 29 s on 16 vCPUs (AMD EPYC).", "CCSD(T) of a molecule or a capped cluster in a triple-zeta basis, with MP2 in a quadruple-zeta one, in our DFT code, 6 runs (20 to 22 atoms): 112 to 172 s each on 32 vCPUs (AMD EPYC 9755)."]}